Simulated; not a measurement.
{"material": "amorphous SiO₂/largely crystalline HfO₂ with an oxide layer of 75% Tb and 25% Ca", "family": "dipole layers between amorphous silica and largely crystalline hafnia", "design": {"dopant": "Tb", "codopant": "Ca", "share": 25}, "added_cations_1e14_per_cm2": {"Ca": 1.81, "Tb": 5.44}, "method": "Learned potentials made this structure. NEP89 quenched the two films, and PET-MAD relaxed them, and then, with every mass set to 25 u, melted the middle of the stack at 5000 K, held it at 3200 K for 4.5 ps, cooled it to 1400 K in 9 ps and then to 100 K, and relaxed it. r²SCAN in our DFT code at 500 eV (PAW, Γ point, dipole correction) then relaxed it for up to 12 steps, towards 0.12 eV/Å. Atoms tagged 0 stayed where the potentials put them, and those tagged 2 moved as one body. The undoped stacks' and crystalline oxides' values were calculated beforehand in our DFT code, with the same PAW files. A threshold shift is the vacuum step of a blank, which is the same stack with a layer of HfO₂, less this stack's. The learned potential is poor for open 4f shells, so it melted Y in place of Tb, and only the DFT relaxation tells the two apart. There Tb is trivalent, with its 4f electrons held in the core, so their levels are left out of the gap.", "check_against_measurements": "This method missed its check: for six elements, differences between mean shifts were 0.32 V off, where 0.25 was allowed and predicting no change gives 0.44. That supports a large change's direction, and not its size. The other quantities are unchecked. No measured shift was compared for Ca. No measured shift was compared for Tb.", "limits": "There is no silicon channel, gate metal or fixed charge, and the layer was put at the interface by hand. The potentials have no explicit long-range electrostatics. PET-MAD's energies favour large dipoles more than r²SCAN's do, so it probably exaggerates differences between layers. The slab's free faces can set its gap. The melt's height is fixed by an assumed volume for each oxide, which the added thickness mostly repeats.", "note": "This is one small glass. Its step scatters from glass to glass by 0.6 to 1.2 V, depending on the layer, so only the mean of many is a prediction. A state's shares are as our DFT code divides it among the atoms, and another division would give other shares.", "caution": "Some of these results are doubtful; see the notes after them.", "zero_of_the_shifts": "The blank only adds HfO₂ to HfO₂, which should shift nothing, yet its vacuum step lies 0.26 ± 0.05 V from that of the stack with no layer, for an unknown cause. So the zero of these shifts is unsure by about that much, and those from the blank were mostly more negative than the measured ones.", "threshold_shift_of_all_cells_V": {"mean": -0.544, "standard_error": 0.074, "cells": 127, "mean_from_the_stack_with_no_layer": -0.282}, "r2SCAN": {"vacuum_step_hafnia_less_silica_eV": -0.791, "slab_gap_eV": 4.302, "highest_filled_state_shares": {"Si": 0.01, "O": 0.95, "Hf": 0.03, "Tb": 0.0, "Ca": 0.0}, "lowest_empty_state_shares": {"Si": 0.09, "O": 0.59, "Hf": 0.09, "Tb": 0.18, "Ca": 0.05}, "threshold_shift_V": -0.17, "largest_force_left_eV_per_angstrom": 0.19, "dopants": {"Ca": {"effective_coordination_number": 4.5, "oxygen_bond_angstrom": 2.334, "share_of_its_oxygens_on_Si": 0.67, "share_of_its_oxygens_on_Hf": 0.44}, "Tb": {"effective_coordination_number": 5.0, "oxygen_bond_angstrom": 2.281, "share_of_its_oxygens_on_Si": 0.54, "share_of_its_oxygens_on_Hf": 0.62}}, "Si_O_Si_bridges": 40, "oxygens_on_one_Si": 16, "O_O_bonds": 0}, "structure_from_the_learned_potentials": {"cell_angstrom": [10.5, 10.5, 29.0], "elements": "Si O Si O O Si Si O Si O O O O Si O Si O O O O Si O Si O O Si Si Si O O O O Si O O Si O O O Si O O O Si O Si O O O O O O O Si Si O O O O O O O Si Si Si O Si O O Si O O Hf Hf Hf Hf Hf O O O Hf Hf O Hf Hf O O O O O O Hf O O O O O O Hf Hf O Hf O O O O O O Hf O O O Hf O Hf O Hf Hf O O O O O Hf O Hf O O O O O Hf Hf O Hf Hf O O O O O O O O O O Tb O O O O O Tb O Tb O Ca Tb Tb Ca Tb O O", "tags": "1111001010010000000001011110000101010010101000101011001100011111111100112221222221112211211212121111121211121212221211212212121212211221211121221111111111111111111", "positions_angstrom": [[7.08, 4.767, 9.11], [2.288, 1.243, 12.012], [1.338, 6.742, 13.52], [9.803, 0.546, 12.401], [0.617, 8.298, 5.789], [5.634, 7.336, 8.469], [5.431, 3.974, 11.502], [6.863, 6.361, 8.919], [9.645, 7.377, 11.359], [8.092, 10.269, 7.865], [0.619, 5.64, 5.924], [5.289, 7.963, 9.925], [3.835, 1.949, 5.298], [0.667, 4.243, 6.754], [4.625, 6.351, 7.643], [8.202, 0.136, 6.27], [4.425, 3.103, 7.54], [7.179, 9.641, 5.458], [0.771, 4.534, 8.353], [8.822, 2.155, 8.499], [4.677, 1.736, 8.378], [5.822, 4.097, 9.91], [8.435, 2.931, 7.132], [1.654, 1.324, 9.413], [6.694, 4.659, 12.337], [2.623, 4.962, 11.389], [2.603, 1.918, 10.583], [1.352, 7.004, 6.384], [7.817, 1.752, 6.147], [5.42, 7.312, 5.297], [9.778, 3.491, 6.432], [9.906, 0.283, 9.793], [3.579, 0.453, 5.941], [5.137, 2.568, 12.145], [2.006, 3.444, 6.322], [6.989, 8.668, 14.906], [9.753, 10.49, 5.79], [1.272, 7.04, 8.018], [5.827, 9.749, 15.343], [5.799, 8.831, 5.863], [7.844, 7.946, 16.125], [2.869, 7.014, 5.836], [2.117, 3.468, 10.968], [7.788, 0.97, 8.913], [6.238, 1.427, 8.702], [0.658, 9.84, 6.286], [8.303, 4.529, 10.186], [2.009, 0.063, 5.732], [10.232, 6.598, 10.068], [0.725, 9.852, 7.895], [7.65, 0.51, 10.541], [8.355, 6.531, 11.892], [3.978, 0.544, 7.519], [3.627, 3.347, 6.144], [3.984, 3.467, 16.164], [8.837, 8.798, 11.162], [5.976, 8.555, 7.456], [4.214, 4.76, 5.545], [7.401, 4.099, 7.655], [4.292, 2.55, 17.473], [9.221, 4.132, 12.742], [4.032, 1.894, 9.86], [8.225, 4.884, 11.773], [0.957, 5.978, 9.159], [9.076, 10.431, 11.094], [0.396, 9.937, 14.721], [0.922, 10.369, 9.401], [5.152, 3.161, 15.076], [4.566, 9.791, 5.38], [4.319, 6.324, 6.04], [2.217, 5.91, 10.166], [1.405, 9.388, 10.566], [6.889, 4.278, 22.171], [9.477, 2.525, 23.27], [4.226, 9.528, 23.263], [4.178, 8.789, 14.514], [9.479, 9.525, 23.267], [8.33, 0.779, 23.695], [5.48, 6.026, 21.687], [2.758, 6.027, 21.882], [1.643, 4.278, 22.174], [3.09, 6.61, 17.427], [1.45, 4.284, 20.077], [5.185, 2.502, 19.279], [9.476, 6.024, 23.269], [5.52, 4.281, 23.646], [1.056, 7.777, 19.932], [9.575, 4.015, 19.315], [0.27, 7.78, 23.636], [8.065, 9.367, 13.912], [8.817, 0.217, 16.409], [1.643, 7.778, 22.166], [0.832, 2.526, 17.562], [8.328, 4.278, 23.698], [9.546, 0.964, 19.309], [0.269, 4.274, 23.644], [6.515, 5.912, 17.956], [7.408, 1.712, 14.113], [7.934, 0.58, 18.231], [7.955, 4.384, 18.242], [0.004, 2.173, 14.78], [6.892, 7.773, 22.168], [6.609, 7.755, 20.029], [2.756, 2.53, 21.886], [1.477, 0.775, 20.056], [9.008, 6.347, 18.606], [3.188, 0.054, 14.598], [0.231, 2.52, 21.688], [0.485, 2.514, 19.502], [8.01, 6.024, 21.876], [1.737, 5.332, 12.728], [5.477, 2.536, 21.686], [6.893, 0.778, 22.168], [2.756, 9.529, 21.874], [5.332, 5.832, 19.654], [5.519, 0.78, 23.635], [0.352, 9.69, 19.43], [7.557, 7.71, 18.2], [8.33, 7.771, 23.695], [2.573, 7.823, 13.447], [8.005, 2.53, 21.881], [3.079, 7.782, 23.693], [7.054, 2.457, 18.11], [4.226, 2.53, 23.272], [9.105, 9.026, 18.5], [1.64, 0.778, 22.168], [4.898, 9.677, 12.692], [3.079, 0.776, 23.694], [0.695, 6.425, 14.95], [0.228, 9.529, 21.682], [5.52, 7.778, 23.639], [5.27, 9.643, 19.618], [9.035, 0.7, 14.471], [3.079, 4.281, 23.703], [4.228, 6.028, 23.272], [0.268, 5.872, 19.535], [5.479, 9.524, 21.679], [6.702, 0.628, 20.017], [3.326, 7.985, 16.131], [4.205, 0.724, 19.424], [0.235, 6.023, 21.689], [6.756, 4.303, 20.029], [0.27, 0.773, 23.642], [8.002, 9.525, 21.886], [8.756, 4.26, 16.404], [3.904, 5.064, 16.58], [5.237, 1.244, 13.813], [4.183, 5.022, 11.711], [0.256, 7.57, 12.532], [4.148, 7.407, 18.951], [1.214, 5.91, 17.71], [4.213, 4.272, 19.501], [6.279, 8.392, 11.772], [2.507, 3.082, 15.539], [1.62, 0.984, 16.044], [6.035, 7.632, 14.022], [7.307, 3.87, 14.629], [0.462, 4.159, 16.123], [10.153, 8.64, 16.251], [0.491, 2.805, 12.665], [1.594, 9.808, 12.724], [6.498, 9.536, 18.037], [1.042, 9.749, 17.535]]}, "structure_after_r2SCAN": {"cell_angstrom": [10.5, 10.5, 29.0], "elements": "Si O Si O O Si Si O Si O O O O Si O Si O O O O Si O Si O O Si Si Si O O O O Si O O Si O O O Si O O O Si O Si O O O O O O O Si Si O O O O O O O Si Si Si O Si O O Si O O Hf Hf Hf Hf Hf O O O Hf Hf O Hf Hf O O O O O O Hf O O O O O O Hf Hf O Hf O O O O O O Hf O O O Hf O Hf O Hf Hf O O O O O Hf O Hf O O O O O Hf Hf O Hf Hf O O O O O O O O O O Tb O O O O O Tb O Tb O Ca Tb Tb Ca Tb O O", "tags": "1111001010010000000001011110000101010010101000101011001100011111111100112221222221112211211212121111121211121212221211212212121212211221211121221111111111111111111", "positions_angstrom": [[7.069, 4.759, 9.101], [2.369, 1.147, 11.988], [1.38, 6.644, 13.418], [9.822, 0.35, 12.352], [0.617, 8.298, 5.789], [5.634, 7.336, 8.469], [5.444, 3.911, 11.468], [6.863, 6.361, 8.919], [9.68, 7.3, 11.31], [8.092, 10.269, 7.865], [0.619, 5.64, 5.924], [5.197, 7.938, 9.883], [3.835, 1.949, 5.298], [0.667, 4.243, 6.754], [4.625, 6.351, 7.643], [8.202, 0.136, 6.27], [4.425, 3.103, 7.54], [7.179, 9.641, 5.458], [0.771, 4.534, 8.353], [8.822, 2.155, 8.499], [4.677, 1.736, 8.378], [5.8, 4.091, 9.874], [8.435, 2.931, 7.132], [1.719, 1.266, 9.385], [6.693, 4.643, 12.27], [2.605, 4.857, 11.361], [2.635, 1.857, 10.571], [1.352, 7.004, 6.384], [7.817, 1.752, 6.147], [5.42, 7.312, 5.297], [9.778, 3.491, 6.432], [9.949, 0.328, 9.776], [3.579, 0.453, 5.941], [5.262, 2.49, 12.112], [2.006, 3.444, 6.322], [7.053, 8.23, 14.701], [9.753, 10.49, 5.79], [1.272, 7.04, 8.018], [5.95, 9.332, 15.207], [5.799, 8.831, 5.863], [7.782, 7.294, 15.838], [2.869, 7.014, 5.836], [2.084, 3.379, 10.929], [7.788, 0.97, 8.913], [6.238, 1.427, 8.702], [0.658, 9.84, 6.286], [8.298, 4.495, 10.149], [2.009, 0.063, 5.732], [10.245, 6.508, 10.032], [0.725, 9.852, 7.895], [7.674, 0.423, 10.505], [8.42, 6.449, 11.884], [3.978, 0.544, 7.519], [3.627, 3.347, 6.144], [3.866, 3.034, 16.088], [8.878, 8.698, 11.002], [5.976, 8.555, 7.456], [4.214, 4.76, 5.545], [7.401, 4.099, 7.655], [4.106, 1.865, 17.203], [9.184, 3.966, 12.678], [4.066, 1.894, 9.865], [8.238, 4.815, 11.742], [0.996, 5.956, 9.147], [9.11, 10.329, 11.016], [0.469, 9.655, 14.595], [0.945, 10.344, 9.386], [5.087, 2.932, 15.02], [4.566, 9.791, 5.38], [4.319, 6.324, 6.04], [2.253, 5.849, 10.152], [1.394, 9.305, 10.497], [6.75, 3.431, 21.861], [9.338, 1.677, 22.96], [4.088, 8.68, 22.953], [4.294, 8.446, 14.337], [9.34, 8.677, 22.957], [8.191, -0.069, 23.385], [5.341, 5.178, 21.377], [2.62, 5.18, 21.572], [1.504, 3.43, 21.864], [2.844, 6.24, 17.202], [1.307, 3.451, 19.781], [5.065, 1.614, 19.03], [9.337, 5.176, 22.959], [5.382, 3.433, 23.336], [0.987, 6.948, 19.644], [9.484, 3.178, 18.918], [0.131, 6.932, 23.326], [8.23, 8.931, 13.822], [8.771, -0.3, 16.242], [1.504, 6.931, 21.856], [0.783, 1.753, 17.362], [8.19, 3.43, 23.388], [9.416, 0.124, 19.097], [0.131, 3.426, 23.334], [6.381, 5.126, 17.634], [7.384, 1.356, 13.995], [7.79, -0.218, 18.024], [7.795, 3.59, 17.978], [-0.032, 1.808, 14.626], [6.753, 6.925, 21.858], [6.489, 6.909, 19.72], [2.617, 1.682, 21.576], [1.368, -0.061, 19.755], [8.834, 5.527, 18.474], [3.296, -0.295, 14.47], [0.093, 1.672, 21.378], [0.337, 1.672, 19.276], [7.872, 5.176, 21.566], [1.686, 5.202, 12.677], [5.338, 1.688, 21.376], [6.754, -0.07, 21.858], [2.617, 8.681, 21.564], [5.142, 4.983, 19.309], [5.38, -0.068, 23.325], [0.247, 8.852, 19.145], [7.469, 6.892, 17.912], [8.191, 6.923, 23.385], [2.665, 7.632, 13.238], [7.866, 1.682, 21.571], [2.941, 6.934, 23.383], [6.914, 1.651, 17.856], [4.088, 1.682, 22.962], [9.04, 8.233, 18.148], [1.502, -0.07, 21.858], [4.988, 9.522, 12.56], [2.94, -0.071, 23.384], [0.774, 6.45, 14.877], [0.09, 8.681, 21.372], [5.381, 6.931, 23.329], [5.093, 8.729, 19.305], [9.037, 0.383, 14.382], [2.94, 3.434, 23.393], [4.089, 5.181, 22.962], [0.136, 5.054, 19.259], [5.34, 8.676, 21.369], [6.523, -0.162, 19.743], [3.535, 7.462, 15.887], [4.077, -0.159, 18.997], [0.096, 5.176, 21.379], [6.632, 3.546, 19.731], [0.131, -0.075, 23.332], [7.864, 8.678, 21.576], [8.62, 3.629, 16.163], [3.732, 4.569, 16.746], [5.2, 1.012, 13.688], [4.156, 4.89, 11.725], [0.296, 7.5, 12.462], [3.997, 6.78, 18.765], [1.06, 5.251, 17.457], [4.119, 3.366, 19.374], [6.384, 8.286, 11.612], [2.428, 2.683, 15.377], [1.779, 0.374, 16.001], [6.063, 7.335, 13.705], [7.212, 3.565, 14.427], [0.36, 3.459, 16.113], [10.034, 8.142, 15.899], [0.455, 2.61, 12.615], [1.68, 9.655, 12.657], [6.405, 8.703, 17.796], [1.089, 8.901, 17.309]]}, "notes_on_the_results": {"known_limit": "Where our DFT code holds a lanthanide's 4f shell in the core, it uses pslibrary's PAW files with an added f projector. That projector was set by agreement with VASP, so a repeat in VASP isn't wholly independent. "}, "run_times": ["melt and quench of 2 cells with the learned potential PET-MAD, 64 runs (163 atoms): 2,043 to 5,479 s each on 4 vCPUs (AMD EPYC, Intel Xeon).", "r²SCAN relaxation in our DFT code, 127 runs (163 atoms): 131 to 1,026 s each on 16 vCPUs (AMD EPYC, Intel Xeon).", "HSE06 single point in our DFT code, 4 runs (163 atoms): 568 to 912 s each on 16 vCPUs (AMD EPYC, Intel Xeon)."]}